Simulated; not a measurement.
{"formula": "K2AgSn3S8", "space_group": "R3m", "property": "Bader charges", "method": {"name": "r²SCAN+rVV10, with Bader's analysis of the density", "program": "our DFT code", "known_error": "In our tests on over 100 crystals, our DFT code's and VASP's mean charges of an element differed by 0.01 e in the median, and by about 0.3 e at most, in perchlorates, where our DFT code's match a calculation with all the electrons."}, "notes": ["Sites are numbered by element in the order of the structure's list, and are given only where an element's atoms differ by 0.05 e or more.", "A Bader charge is not an oxidation state: in a salt it's usually smaller, and in an alloy it also counts how the atoms share the space.", "Our own script averages the atoms' charges, and gives any maximum of the density on a bond between two like atoms of a non-metal or metalloid to those atoms.", "Electrons between the atoms, as in an electride, count as an atom's unless the density has a maximum there.", "The values leave out spin–orbit coupling.", "The remaining notes are on the crystal's structure and ground state.", "r²SCAN+rVV10 can give a metal moments that are too large, or that the real one lacks, and can choose the wrong order."], "caution": "The crystal's structure or ground state is in some doubt; see the notes after the results.", "values": {"mean_charges_e": {"K": 0.84, "Ag": 0.58, "Sn": 1.71, "S": -0.92}, "charges_of_unlike_sites_e": {"S1": -1.0, "S2": -0.93, "S3": -0.95, "S4": -0.88}, "mean_basin_volumes_Å3": {"K": 22.7, "Ag": 16.6, "Sn": 14.4, "S": 30.2}}, "structure": {"cell": {"a": 7.436, "c": 23.727}, "sites": [["K", "3a", 0, 0, 0], ["K", "3a", 0, 0, 0.3511], ["Ag", "3a", 0, 0, 0.5026], ["Sn", "9b", 0.164, 0.836, 0.8324], ["S", "3a", 0, 0, 0.2257], ["S", "3a", 0, 0, 0.7683], ["S", "9b", 0.1612, 0.8388, 0.1062], ["S", "9b", 0.1721, 0.8279, 0.5603]], "relaxed_in": "r²SCAN+rVV10", "starting_structure": "a calculated one from the Alexandria database"}, "ground_state": {"method": "r²SCAN+rVV10", "program": "our DFT code", "energy_above_hull_meV_per_atom": 51, "magnetic_order": "antiferromagnetic", "kind_of_order_is_decided_in_this_method": false}, "notes_on_the_results": {"notes": ["The basins leave out 8% of the cell, where the density is under 0.001 electrons per bohr³.", "The remaining notes are on the crystal's structure and ground state.", "The magnetic order is undecided, since the lowest states are too close to rank with confidence. The spins lie 7.4 Å or more apart and hardly couple, so they would be paramagnetic at all but the lowest temperatures.", "The Ag ions lie on a symmetry axis and, by a rough count from the net moment, may have their d level partly filled. Uniform strains that split it led to no clearly lower state, but no run started from a Jahn–Teller distortion that alternates from ion to ion. So r²SCAN+rVV10 could have missed a gap that needs such a distortion, or an order of the orbitals or charges.", "The ground state's Fermi level lies about 0.3 eV below a gap of about 0.6 eV, with 2 holes between them for every 28 atoms."]}, "run_times": {"this_property": ["Our DFT code, r²SCAN+rVV10 single point with Bader charges (28 atoms, 200 k-points, spin-polarised): 3.3 min on 16 vCPUs (Intel Xeon)."]}}